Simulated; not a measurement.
{"formula": "HgBeS2", "space_group": "I-42d", "property": "surface energy and band edges", "of": {"face": "(1 0 1)", "termination": "half a plane of S, with Hg at 0.60 Å beneath it as cut"}, "method": {"name": "r²SCAN on a slab, with HSE06 for the band edges that are marked so", "program": "dft", "known_error": "In our tests on ten faces, ionisation energies were on average 0.4 eV off in HSE06 and 0.8 in r²SCAN, and up to 1.1 and 1.7 too low (MgO), and seven faces' affinities 0.3 and 0.4 eV off on average, and up to 0.9 and 1.2; the surface energy is untested."}, "notes": ["The band edges are the crystal's own, and leave out the face's states in the gap.", "The cut leaves half of one plane on each side, and a face that ends in a whole plane can have very different values.", "The cut breaks 9.4 Hg–S (2.56 Å) and 3.1 Be–S (2.12 Å) bonds per nm², for the two new faces together.", "The slab is bare and stoichiometric. A learned potential (PET-OMat) chose its cut and starting positions, from which r²SCAN relaxed it, with its middle held. A reconstruction may have been missed.", "The values leave out spin–orbit coupling.", "The remaining notes are on the crystal's structure and ground state.", "The gap in r²SCAN is typically 20 to 30% too narrow, by our tests."], "caution": "Some of these results are doubtful; see the notes after them.", "structure": {"cell": {"a": 5.481, "c": 10.228}, "sites": [["Hg", "4a", 0, 0, 0], ["Be", "4b", 0, 0, 0.5], ["S", "8d", 0.3182, 0.25, 0.125]], "relaxed_in": "r²SCAN", "starting_structure": "a calculated one from the Alexandria database", "slab": {"atoms": 80, "thickness_A": 24.2, "surface_cell": {"a": 5.48, "b": 11.6, "gamma": 90.0}}}, "values": {"surface_energy_J_per_m2": 0.65, "ionisation_energy_eV": 6.59, "electron_affinity_eV": 4.71, "ionisation_energy_hse06_eV": 6.97, "electron_affinity_hse06_eV": 4.48, "gap_at_face_eV": 1.09, "filled_surface_states_above_valence_top_eV": 0.8, "tensile_surface_stress_averaged_over_directions_N_per_m": -0.1, "outer_atoms_move_out_from_slab_middle_A": {"S": 0.08}}, "ground_state": {"method": "r²SCAN", "program": "dft", "energy_above_hull_meV_per_atom": 45, "magnetic_order": "none"}, "notes_on_the_results": {"notes": ["Another cut of this face gives 0.61 J/m², as the mean of its two sides.", "Another cut of this face, which the learned potential puts about as low or lower, wasn't calculated to the end or failed a check."]}, "run_times": {"this_property": ["The learned potential PET-OMat, first guess at the structure, which DFT may not use (8 atoms): 20 s on 4 vCPUs (Intel Xeon).", "The learned potential PET-OMat, screening and relaxations of candidate slabs, 3 runs (at most 128 atoms): from 51 s (1 face) to 5.2 min (13 faces) on 16 vCPUs (AMD EPYC), summing to 7.4 min.", "r²SCAN relaxation in a fixed cell, 9 runs (cell with vacuum): from 13 s (24 atoms, 9 k-points, 6 steps) to 2.5 min (80 atoms, 6 k-points, 7 steps) on 16 vCPUs, summing to 8.2 min.", "r²SCAN relaxation in a fixed cell (48 atoms, 6 k-points, cell with vacuum, 5 steps): 4 s on one H100 GPU.", "r²SCAN single point, 8 runs: from 5 s (8 atoms, 104 k-points) to 42 s (48 atoms, 3 k-points, cell with vacuum) on 4 vCPUs, summing to 3.0 min.", "r²SCAN single point, 15 runs: from 15 s (48 atoms, 8 k-points, cell with vacuum) to 5.9 min (80 atoms, 54 k-points, cell with vacuum) on 16 vCPUs (Intel Xeon), summing to 19 min.", "r²SCAN single point with band energies, 5 runs (cell with vacuum): from 45 s (40 atoms, 16 k-points, bands at 20 k-points) to 3.5 min (80 atoms, 8 k-points, bands at 17 k-points) on 16 vCPUs (Intel Xeon), summing to 10 min.", "r²SCAN single point with band energies (8 atoms, 75 k-points, bands at 1 k-point): 6 s on 4 vCPUs (Intel Xeon).", "HSE06 single point with band energies (8 atoms, 75 k-points, bands at 1 k-point): 17 s on 16 vCPUs (AMD EPYC).", "HSE06 single point, 4 runs (cell with vacuum): from 22 s (24 atoms, 4 k-points) to 1.9 min (48 atoms, 6 k-points) on 16 vCPUs (Intel Xeon), summing to 4.8 min.", "Together these used 14 vCPU-hours and 4 s of an H100.", "These runs were for 5 cuts of its faces together."]}}